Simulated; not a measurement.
{"formula": "Pb5HfTi4O15", "space_group": "Cm", "property": "Bader charges", "method": {"name": "r²SCAN, with Bader's analysis of the density", "program": "our DFT code", "known_error": "In our tests on over 100 crystals, our DFT code's and VASP's mean charges of an element differed by 0.01 e in the median, and by about 0.3 e at most, in perchlorates, where our DFT code's match a calculation with all the electrons."}, "notes": ["Sites are numbered by element in the order of the structure's list, and are given only where an element's atoms differ by 0.05 e or more.", "A Bader charge is not an oxidation state: in a salt it's usually smaller, and in an alloy it also counts how the atoms share the space.", "Our own script averages the atoms' charges, and gives any maximum of the density on a bond between two like atoms of a non-metal or metalloid to those atoms.", "The values leave out spin–orbit coupling.", "The remaining notes are on the crystal's structure and ground state.", "The gap in r²SCAN is typically 20 to 30% too narrow, by our tests."], "structure": {"cell": {"a": 10.265, "b": 5.536, "c": 11.877, "beta": 101.39}, "sites": [["Pb", "2a", 0, 0, 0], ["Pb", "2a", 0.1935, 0, 0.6105], ["Pb", "2a", 0.3945, 0, 0.2098], ["Pb", "2a", 0.5965, 0, 0.8079], ["Pb", "2a", 0.7906, 0, 0.4145], ["Hf", "2a", 0.716, 0, 0.1187], ["Ti", "2a", 0.1071, 0, 0.3193], ["Ti", "2a", 0.3225, 0, 0.9179], ["Ti", "2a", 0.5117, 0, 0.5184], ["Ti", "2a", 0.9141, 0, 0.7152], ["O", "2a", 0.1581, 0, 0.8366], ["O", "2a", 0.3499, 0, 0.4393], ["O", "2a", 0.5401, 0, 0.0243], ["O", "2a", 0.7523, 0, 0.633], ["O", "2a", 0.9435, 0, 0.2368], ["O", "4b", 0.0017, 0.2492, 0.6352], ["O", "4b", 0.0975, 0.2504, 0.4361], ["O", "4b", 0.1968, 0.2409, 0.2404], ["O", "4b", 0.3052, 0.2437, 0.0333], ["O", "4b", 0.4032, 0.2531, 0.8321]], "relaxed_in": "r²SCAN", "starting_structure": "a calculated one from the Materials Project"}, "values": {"mean_charges_e": {"Pb": 1.42, "Hf": 2.65, "Ti": 2.3, "O": -1.26}, "charges_of_unlike_sites_e": {"O1": -1.2, "O2": -1.16, "O3": -1.33, "O4": -1.18, "O5": -1.21, "O6": -1.27, "O7": -1.28, "O8": -1.31, "O9": -1.31, "O10": -1.27}, "mean_basin_volumes_Å3": {"Pb": 19.9, "Hf": 10.1, "Ti": 7.2, "O": 12.8}}, "ground_state": {"method": "r²SCAN", "program": "our DFT code", "energy_above_hull_meV_per_atom": 12, "magnetic_order": "none"}, "run_times": {"this_property": ["Our DFT code, r²SCAN single point with Bader charges (25 atoms, 144 k-points): 32 s on 16 vCPUs (Intel Xeon)."]}}